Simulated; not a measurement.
{"formula": "ZrSi", "space_group": "Pnma", "property": "cell", "units": {"volume": "Å³ per atom", "a": "Å", "b": "Å", "c": "Å"}, "notes": ["A calculated cell leaves out zero-point and thermal expansion, unless its method names them.", "The starting structure is a calculated one from the Materials Project, with 8 atoms in the primitive cell.", "A method without structure_from relaxed the crystal itself. Its time sums all of its runs on this crystal, with any search of magnetic orders. A method with structure_from starts from that ground state, whose runs its time leaves out, and so does one with relaxed_again_from, which then relaxes the crystal by its own method. Runs on elements and free atoms, which many crystals share, are mostly left out too. Machines differ, so like runs' times can differ severalfold. K-points are counted before symmetry."], "calculated": {"learned potentials": [{"method": "MACE-MPA-0 (a learned potential that was trained on PBE), at its own relaxed structure and not DFT's", "program": "UPET 0.3.1; MACE 0.3.16; ASE 3.30", "calculation": "a look by learned potentials", "values": {"volume": 17.61}, "vCPU_hours": 0.22, "longest_run": "The learned potentials MACE-MPA-0, PET-MAD, PET-OMat and PET-OMATPES, relaxation in each (36 atoms): 36 s on 4 vCPUs (AMD EPYC)", "time_is_shared_with": ["PET-MAD", "PET-OMATPES", "PET-OMat"]}, {"method": "PET-MAD (a learned potential that was trained on r²SCAN), at its own relaxed structure and not DFT's", "program": "UPET 0.3.1; MACE 0.3.16; ASE 3.30", "calculation": "a look by learned potentials", "values": {"volume": 17.7}, "vCPU_hours": 0.22, "longest_run": "The learned potentials MACE-MPA-0, PET-MAD, PET-OMat and PET-OMATPES, relaxation in each (36 atoms): 36 s on 4 vCPUs (AMD EPYC)", "time_is_shared_with": ["PET-OMATPES", "PET-OMat", "MACE-MPA-0"]}, {"method": "PET-OMat (a learned potential that was trained on PBE), at its own relaxed structure and not DFT's", "program": "UPET 0.3.1; MACE 0.3.16; ASE 3.30", "calculation": "a look by learned potentials", "values": {"volume": 17.72}, "vCPU_hours": 0.22, "longest_run": "The learned potentials MACE-MPA-0, PET-MAD, PET-OMat and PET-OMATPES, relaxation in each (36 atoms): 36 s on 4 vCPUs (AMD EPYC)", "time_is_shared_with": ["PET-MAD", "PET-OMATPES", "MACE-MPA-0"]}, {"method": "PET-OMATPES (a learned potential that was trained on r²SCAN), at its own relaxed structure and not DFT's", "program": "UPET 0.3.1; MACE 0.3.16; ASE 3.30", "calculation": "a look by learned potentials", "values": {"volume": 17.66}, "vCPU_hours": 0.22, "longest_run": "The learned potentials MACE-MPA-0, PET-MAD, PET-OMat and PET-OMATPES, relaxation in each (36 atoms): 36 s on 4 vCPUs (AMD EPYC)", "time_is_shared_with": ["PET-MAD", "PET-OMat", "MACE-MPA-0"]}], "the local density approximation": [{"method": "LDA", "program": "our DFT code", "values": {"volume": 16.95, "a": 6.901, "b": 3.747, "c": 5.245}, "vCPU_hours": 0.12, "longest_run": "Our DFT code, LDA single point with band energies (8 atoms, 320 k-points, bands at 290 k-points): 15 s on 4 vCPUs (Intel Xeon)"}], "GGAs": [{"method": "BLYP", "program": "our DFT code", "values": {"volume": 18.49, "a": 7.134, "b": 3.849, "c": 5.386}, "vCPU_hours": 0.15, "longest_run": "Our DFT code, BLYP single point with band energies (8 atoms, 280 k-points, bands at 270 k-points): 16 s on 4 vCPUs (Intel Xeon)"}, {"method": "PBE", "program": "VASP 6.6.1", "values": {"volume": 17.76, "a": 7.023, "b": 3.8, "c": 5.323}}, {"method": "PBE", "program": "our DFT code", "values": {"volume": 17.75, "a": 7.015, "b": 3.803, "c": 5.323}, "vCPU_hours": 0.12, "longest_run": "Our DFT code, PBE single point with band energies (8 atoms, 320 k-points, bands at 282 k-points): 13 s on 4 vCPUs (Intel Xeon)"}, {"method": "PBEsol", "program": "our DFT code", "values": {"volume": 17.28, "a": 6.944, "b": 3.772, "c": 5.279}, "vCPU_hours": 0.12, "longest_run": "Our DFT code, PBEsol single point with band energies (8 atoms, 320 k-points, bands at 282 k-points): 14 s on 4 vCPUs (Intel Xeon)"}, {"method": "PBEsol", "program": "VASP 6.6.1", "values": {"volume": 17.3, "a": 6.949, "b": 3.772, "c": 5.28}}, {"method": "revPBE", "program": "our DFT code", "values": {"volume": 17.97, "a": 7.044, "b": 3.818, "c": 5.344}, "vCPU_hours": 0.15, "longest_run": "Our DFT code, revPBE single point with band energies (8 atoms, 320 k-points, bands at 275 k-points): 18 s on 4 vCPUs (Intel Xeon)"}, {"method": "RPBE", "program": "our DFT code", "values": {"volume": 18.05, "a": 7.056, "b": 3.824, "c": 5.352}, "vCPU_hours": 0.13, "longest_run": "Our DFT code, RPBE single point with band energies (8 atoms, 320 k-points, bands at 275 k-points): 16 s on 4 vCPUs (Intel Xeon)"}], "GGAs with dispersion forces": [{"method": "BEEF-vdW", "program": "VASP 6.6.1", "values": {"volume": 17.69, "a": 7.018, "b": 3.793, "c": 5.317}}, {"method": "optB86b-vdW", "program": "VASP 6.6.1", "values": {"volume": 17.59, "a": 6.998, "b": 3.788, "c": 5.307}}, {"method": "optB88-vdW", "program": "VASP 6.6.1", "values": {"volume": 17.83, "a": 7.034, "b": 3.805, "c": 5.328}}, {"method": "PBE+D3", "program": "our DFT code", "values": {"volume": 17.16, "a": 6.931, "b": 3.76, "c": 5.269}, "vCPU_hours": 0.12, "longest_run": "Our DFT code, PBE+D3 single point with band energies (8 atoms, 320 k-points, bands at 282 k-points): 14 s on 4 vCPUs (Intel Xeon)"}, {"method": "rev-vdW-DF2", "program": "VASP 6.6.1", "values": {"volume": 17.6, "a": 7, "b": 3.789, "c": 5.309}}, {"method": "revPBE+D3", "program": "our DFT code", "values": {"volume": 16.86, "a": 6.887, "b": 3.737, "c": 5.242}, "vCPU_hours": 0.13, "longest_run": "Our DFT code, revPBE+D3 single point with band energies (8 atoms, 320 k-points, bands at 290 k-points): 18 s on 4 vCPUs (Intel Xeon)"}, {"method": "rVV10", "program": "VASP 6.6.1", "values": {"volume": 17.95, "a": 7.052, "b": 3.814, "c": 5.34}}, {"method": "vdW-DF-cx", "program": "VASP 6.6.1", "values": {"volume": 17.44, "a": 6.972, "b": 3.779, "c": 5.294}}, {"method": "vdW-DF2", "program": "VASP 6.6.1", "values": {"volume": 18.67, "a": 7.164, "b": 3.859, "c": 5.404}}, {"method": "vdW-DF3-opt2", "program": "VASP 6.6.1", "values": {"volume": 17.55, "a": 6.992, "b": 3.785, "c": 5.304}}], "meta-GGAs": [{"method": "LAK", "program": "VASP 6.6.1", "values": {"volume": 18.05, "a": 7.077, "b": 3.81, "c": 5.356}}, {"method": "MS2", "program": "VASP 6.6.1", "values": {"volume": 17.52, "a": 7.001, "b": 3.778, "c": 5.298}}, {"method": "revTPSS", "program": "VASP 6.6.1", "values": {"volume": 17.39, "a": 6.964, "b": 3.775, "c": 5.292}}, {"method": "r²SCAN", "program": "our DFT code", "values": {"volume": 17.66, "a": 7.006, "b": 3.794, "c": 5.317}, "vCPU_hours": 0.13, "longest_run": "Our DFT code, r²SCAN single point (8 atoms, 630 k-points): 8 s on 4 vCPUs (AMD EPYC)"}, {"method": "r²SCAN", "program": "VASP 6.6.1", "values": {"volume": 17.66, "a": 7.014, "b": 3.789, "c": 5.317}}, {"method": "r²SCAN", "program": "ABINIT 10.8.3", "values": {"volume": 17.64, "a": 7.01, "b": 3.788, "c": 5.314}}, {"method": "r²SCAN+D3", "program": "our DFT code", "values": {"volume": 17.4, "a": 6.967, "b": 3.775, "c": 5.292}, "vCPU_hours": 0.14, "longest_run": "Our DFT code, r²SCAN+D3 single point with band energies (8 atoms, 320 k-points, bands at 27 k-points): 11 s on 4 vCPUs (AMD EPYC)"}, {"method": "r²SCAN+D4", "program": "our DFT code", "values": {"volume": 17.55, "a": 6.989, "b": 3.786, "c": 5.306}, "vCPU_hours": 0.22, "longest_run": "Our DFT code, r²SCAN+D4 single point with band energies (8 atoms, 320 k-points, bands at 282 k-points): 19 s on 16 vCPUs (Intel Xeon)"}, {"method": "r²SCAN+rVV10", "program": "our DFT code", "values": {"volume": 17.56, "a": 6.99, "b": 3.787, "c": 5.308}, "vCPU_hours": 0.22, "longest_run": "Our DFT code, r²SCAN+rVV10 single point with band energies (8 atoms, 320 k-points, bands at 282 k-points): 16 s on 16 vCPUs (Intel Xeon)"}, {"method": "r²SCAN-L", "program": "VASP 6.6.1", "values": {"volume": 17.63, "a": 7.014, "b": 3.79, "c": 5.307}}, {"method": "SCAN", "program": "VASP 6.6.1", "values": {"volume": 17.65, "a": 7.02, "b": 3.78, "c": 5.319}}], "hybrid functionals": [{"method": "B3LYP", "program": "our DFT code", "values": {"volume": 18.05, "a": 7.075, "b": 3.822, "c": 5.338}, "vCPU_hours": 1.4, "longest_run": "Our DFT code, B3LYP relaxation (8 atoms, 108 k-points, 7 steps): 5.0 min on 16 vCPUs (Intel Xeon)"}, {"method": "HSE06", "program": "our DFT code", "values": {"volume": 17.49, "a": 6.975, "b": 3.79, "c": 5.294}, "vCPU_hours": 0.63, "longest_run": "Our DFT code, HSE06 relaxation (8 atoms, 108 k-points, 4 steps): 2.1 min on 16 vCPUs (AMD EPYC)"}, {"method": "HSE06", "program": "VASP 6.6.1", "values": {"volume": 17.48, "a": 7.003, "b": 3.78, "c": 5.284}}, {"method": "HSE06+D3", "program": "our DFT code", "values": {"volume": 16.74, "a": 6.864, "b": 3.736, "c": 5.222}, "vCPU_hours": 1.4, "longest_run": "Our DFT code, HSE06+D3 relaxation (8 atoms, 108 k-points, 7 steps): 4.7 min on 16 vCPUs (Intel Xeon)"}, {"method": "HSEsol", "program": "our DFT code", "values": {"volume": 17.19, "a": 6.931, "b": 3.769, "c": 5.263}, "vCPU_hours": 0.63, "longest_run": "Our DFT code, HSEsol relaxation (8 atoms, 108 k-points, 6 steps): 2.1 min on 16 vCPUs (AMD EPYC)"}, {"method": "PBE0", "program": "our DFT code", "values": {"volume": 17.46, "a": 6.974, "b": 3.786, "c": 5.291}, "vCPU_hours": 0.73, "longest_run": "Our DFT code, PBE0 relaxation (8 atoms, 108 k-points, 4 steps): 2.5 min on 16 vCPUs (AMD EPYC)"}, {"method": "r²SCAN0", "program": "our DFT code", "values": {"volume": 17.45, "a": 6.972, "b": 3.784, "c": 5.29}, "vCPU_hours": 0.97, "longest_run": "Our DFT code, r²SCAN0 relaxation (8 atoms, 108 k-points, 6 steps): 3.4 min on 16 vCPUs (AMD EPYC)"}, {"method": "r²SCANh", "program": "our DFT code", "values": {"volume": 17.57, "a": 6.989, "b": 3.794, "c": 5.301}, "vCPU_hours": 0.62, "longest_run": "Our DFT code, r²SCANh relaxation (8 atoms, 108 k-points, 4 steps): 2.1 min on 16 vCPUs (AMD EPYC)"}]}, "without_a_value": [{"methods": ["AM05 in VASP", "OFR2 in VASP"], "why": "It gave no result. The electrons did not reach self-consistency."}]}